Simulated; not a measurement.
{"formula": "C2H7N4NaO2", "space_group": "Pnma", "property": "infrared spectrum", "method": {"name": "r²SCAN+rVV10, from the harmonic vibrations at Γ and the Born charges, with the response to a field in r²SCAN", "program": "dft", "known_error": "In our tests of r²SCAN on 200 measured infrared and Raman lines of 41 crystals, half of the frequencies were within 1.6% and nine in ten within 7%, soft ones worst, but no intensity was compared with a measurement."}, "notes": ["By symmetry, the optical modes are 28Ag + 20B1g + 28B2g + 20B3g, seen in Raman spectra alone; 27B1u + 19B2u + 27B3u, seen in infrared spectra alone; and 20Au, seen in neither.", "Only a few kinds of bond are examined in naming a mode's motion, so it may also stretch others.", "The lines are at their harmonic, transverse frequencies, and a negative one is imaginary. Stability away from Γ wasn't calculated. Intensities are areas, averaged over directions and for a mole of the formula as it's written. A relative one has the largest as 100, and is null where symmetry forbids the line. Brackets give the direction of the field that is absorbed. Only the main shares of the kinetic energy are given.", "Harmonic stretches of bonds to H lie several per cent above the real ones.", "The remaining notes are on the crystal's structure and ground state.", "The gap in r²SCAN+rVV10 is typically 20 to 30% too narrow, by our tests."], "values": {"infrared_active_lines": 73, "strongest_line_cm-1": null, "as_calculated_for_the_unstable_structure": {"strongest_line_cm-1": 3547, "its_intensity_km_per_mol": 2023, "total_intensity_km_per_mol": 6566, "highest_polar_longitudinal_frequency_cm-1": 3593, "lines": [{"frequency_cm-1": -100, "symmetry": "Au", "relative_intensity": null, "raman_active": false, "kinetic_energy": "H 95%", "motion": "bends C₂H₃N₄ groups"}, {"frequency_cm-1": -95, "symmetry": "B2u (∥ b)", "relative_intensity": 0, "raman_active": false, "kinetic_energy": "H 96%", "motion": "bends C₂H₃N₄ groups"}, {"frequency_cm-1": -81, "symmetry": "B3g", "relative_intensity": null, "raman_active": true, "kinetic_energy": "H 89%", "motion": "bends C₂H₃N₄ groups"}, {"frequency_cm-1": -75, "symmetry": "B1g", "relative_intensity": null, "raman_active": true, "kinetic_energy": "H 91%", "motion": "bends C₂H₃N₄ groups"}, {"frequency_cm-1": 44, "symmetry": "B1g", "relative_intensity": null, "raman_active": true, "kinetic_energy": "N 42%, O 28%, Na 24%"}, {"frequency_cm-1": 66, "symmetry": "Ag", "relative_intensity": null, "raman_active": true, "kinetic_energy": "O 31%, Na 23%, N 20%"}, {"frequency_cm-1": 79, "symmetry": "Au", "relative_intensity": null, "raman_active": false, "kinetic_energy": "N 65%, C 28%", "motion": "shifts C₂H₃N₄ groups"}, {"frequency_cm-1": 87, "symmetry": "B1u (∥ c)", "relative_intensity": 0, "raman_active": false, "kinetic_energy": "N 64%, C 30%", "motion": "shifts C₂H₃N₄ groups"}, {"frequency_cm-1": 91, "symmetry": "B3g", "relative_intensity": null, "raman_active": true, "kinetic_energy": "N 92%", "motion": "turns C₂H₃N₄ groups"}, {"frequency_cm-1": 96, "symmetry": "B2g", "relative_intensity": null, "raman_active": true, "kinetic_energy": "N 58%, C 33%", "motion": "shifts C₂H₃N₄ groups"}, {"frequency_cm-1": 96, "symmetry": "Ag", "relative_intensity": null, "raman_active": true, "kinetic_energy": "N 46%, C 19%, Na 16%", "motion": "shifts C₂H₃N₄ groups"}, {"frequency_cm-1": 99, "symmetry": "B3u (∥ a)", "relative_intensity": 0, "raman_active": false, "kinetic_energy": "O 31%, Na 25%, N 21%"}, {"frequency_cm-1": 104, "symmetry": "B1g", "relative_intensity": null, "raman_active": true, "kinetic_energy": "N 65%", "motion": "turns C₂H₃N₄ groups"}, {"frequency_cm-1": 108, "symmetry": "B2g", "relative_intensity": null, "raman_active": true, "kinetic_energy": "N 69%, Na 17%", "motion": "shifts C₂H₃N₄ groups"}, {"frequency_cm-1": 109, "symmetry": "B3g", "relative_intensity": null, "raman_active": true, "kinetic_energy": "N 76%", "motion": "turns C₂H₃N₄ groups"}, {"frequency_cm-1": 113, "symmetry": "Au", "relative_intensity": null, "raman_active": false, "kinetic_energy": "N 28%, O 22%, C 21%", "motion": "turns C₂H₃N₄ groups"}, {"frequency_cm-1": 115, "symmetry": "Ag", "relative_intensity": null, "raman_active": true, "kinetic_energy": "C 42%, N 28%", "motion": "shifts C₂H₃N₄ groups"}, {"frequency_cm-1": 117, "symmetry": "B3g", "relative_intensity": null, "raman_active": true, "kinetic_energy": "C 28%, O 26%, N 18%"}, {"frequency_cm-1": 118, "symmetry": "B2u (∥ b)", "relative_intensity": 1, "raman_active": false, "kinetic_energy": "Na 30%, C 22%, O 20%"}, {"frequency_cm-1": 121, "symmetry": "B1g", "relative_intensity": null, "raman_active": true, "kinetic_energy": "N 35%, C 25%, O 15%", "motion": "turns C₂H₃N₄ groups"}, {"frequency_cm-1": 123, "symmetry": "B2g", "relative_intensity": null, "raman_active": true, "kinetic_energy": "C 46%, N 35%", "motion": "turns C₂H₃N₄ groups"}, {"frequency_cm-1": 128, "symmetry": "B2u (∥ b)", "relative_intensity": 2, "raman_active": false, "kinetic_energy": "N 47%, C 33%", "motion": "turns C₂H₃N₄ groups"}, {"frequency_cm-1": 128, "symmetry": "B1u (∥ c)", "relative_intensity": 0, "raman_active": false, "kinetic_energy": "N 50%, C 32%", "motion": "turns C₂H₃N₄ groups"}, {"frequency_cm-1": 131, "symmetry": "B3u (∥ a)", "relative_intensity": 0, "raman_active": false, "kinetic_energy": "C 47%, N 28%"}, {"frequency_cm-1": 134, "symmetry": "B3g", "relative_intensity": null, "raman_active": true, "kinetic_energy": "Na 39%, O 27%, C 21%"}, {"frequency_cm-1": 134, "symmetry": "Au", "relative_intensity": null, "raman_active": false, "kinetic_energy": "O 41%, N 36%, Na 16%"}, {"frequency_cm-1": 143, "symmetry": "Ag", "relative_intensity": null, "raman_active": true, "kinetic_energy": "N 80%", "motion": "turns C₂H₃N₄ groups"}, {"frequency_cm-1": 145, "symmetry": "B2u (∥ b)", "relative_intensity": 0, "raman_active": false, "kinetic_energy": "O 79%, N 16%", "motion": "shifts H₂O groups"}, {"frequency_cm-1": 145, "symmetry": "Au", "relative_intensity": null, "raman_active": false, "kinetic_energy": "N 45%, C 21%", "motion": "turns C₂H₃N₄ groups"}, {"frequency_cm-1": 146, "symmetry": "B1g", "relative_intensity": null, "raman_active": true, "kinetic_energy": "C 33%, N 31%, O 16%"}, {"frequency_cm-1": 156, "symmetry": "B3u (∥ a)", "relative_intensity": 0, "raman_active": false, "kinetic_energy": "N 69%"}, {"frequency_cm-1": 157, "symmetry": "B2g", "relative_intensity": null, "raman_active": true, "kinetic_energy": "O 53%, Na 35%", "motion": "shifts H₂O groups"}, {"frequency_cm-1": 161, "symmetry": "B1g", "relative_intensity": null, "raman_active": true, "kinetic_energy": "O 63%, N 23%", "motion": "shifts H₂O groups"}, {"frequency_cm-1": 169, "symmetry": "B1u (∥ c)", "relative_intensity": 0, "raman_active": false, "kinetic_energy": "Na 54%, O 30%"}, {"frequency_cm-1": 172, "symmetry": "Ag", "relative_intensity": null, "raman_active": true, "kinetic_energy": "Na 90%"}, {"frequency_cm-1": 172, "symmetry": "B2u (∥ b)", "relative_intensity": 1, "raman_active": false, "kinetic_energy": "N 61%, O 24%"}, {"frequency_cm-1": 174, "symmetry": "B3u (∥ a)", "relative_intensity": 0, "raman_active": false, "kinetic_energy": "Na 83%"}, {"frequency_cm-1": 183, "symmetry": "B2g", "relative_intensity": null, "raman_active": true, "kinetic_energy": "O 52%, Na 43%", "motion": "shifts H₂O groups"}, {"frequency_cm-1": 191, "symmetry": "B1u (∥ c)", "relative_intensity": 0, "raman_active": false, "kinetic_energy": "O 60%, Na 25%", "motion": "shifts H₂O groups"}, {"frequency_cm-1": 194, "symmetry": "B1g", "relative_intensity": null, "raman_active": true, "kinetic_energy": "O 88%", "motion": "shifts H₂O groups"}, {"frequency_cm-1": 196, "symmetry": "Ag", "relative_intensity": null, "raman_active": true, "kinetic_energy": "O 78%", "motion": "shifts H₂O groups"}, {"frequency_cm-1": 198, "symmetry": "Au", "relative_intensity": null, "raman_active": false, "kinetic_energy": "O 73%", "motion": "shifts H₂O groups"}, {"frequency_cm-1": 200, "symmetry": "B3g", "relative_intensity": null, "raman_active": true, "kinetic_energy": "O 77%", "motion": "shifts H₂O groups"}, {"frequency_cm-1": 200, "symmetry": "B2u (∥ b)", "relative_intensity": 0, "raman_active": false, "kinetic_energy": "O 80%", "motion": "shifts H₂O groups"}, {"frequency_cm-1": 204, "symmetry": "B3u (∥ a)", "relative_intensity": 1, "raman_active": false, "kinetic_energy": "O 60%, Na 16%", "motion": "shifts H₂O groups"}, {"frequency_cm-1": 205, "symmetry": "Au", "relative_intensity": null, "raman_active": false, "kinetic_energy": "O 58%, Na 23%", "motion": "shifts H₂O groups"}, {"frequency_cm-1": 206, "symmetry": "B3g", "relative_intensity": null, "raman_active": true, "kinetic_energy": "O 67%, Na 17%", "motion": "shifts H₂O groups"}, {"frequency_cm-1": 207, "symmetry": "B1u (∥ c)", "relative_intensity": 3, "raman_active": false, "kinetic_energy": "Na 56%, O 37%"}, {"frequency_cm-1": 216, "symmetry": "B2g", "relative_intensity": null, "raman_active": true, "kinetic_energy": "O 49%, Na 44%"}, {"frequency_cm-1": 226, "symmetry": "B3u (∥ a)", "relative_intensity": 2, "raman_active": false, "kinetic_energy": "O 50%, Na 44%"}, {"frequency_cm-1": 227, "symmetry": "Ag", "relative_intensity": null, "raman_active": true, "kinetic_energy": "O 47%, Na 47%"}, {"frequency_cm-1": 230, "symmetry": "B3g", "relative_intensity": null, "raman_active": true, "kinetic_energy": "O 63%, Na 29%", "motion": "shifts H₂O groups"}, {"frequency_cm-1": 231, "symmetry": "Au", "relative_intensity": null, "raman_active": false, "kinetic_energy": "O 63%, Na 26%", "motion": "shifts H₂O groups"}, {"frequency_cm-1": 235, "symmetry": "B2g", "relative_intensity": null, "raman_active": true, "kinetic_energy": "O 61%, N 18%", "motion": "shifts H₂O groups"}, {"frequency_cm-1": 249, "symmetry": "B1u (∥ c)", "relative_intensity": 0, "raman_active": false, "kinetic_energy": "O 69%, N 17%", "motion": "shifts H₂O groups"}, {"frequency_cm-1": 253, "symmetry": "B3u (∥ a)", "relative_intensity": 0, "raman_active": false, "kinetic_energy": "O 82%", "motion": "shifts H₂O groups"}, {"frequency_cm-1": 259, "symmetry": "Ag", "relative_intensity": null, "raman_active": true, "kinetic_energy": "O 79%", "motion": "shifts H₂O groups"}, {"frequency_cm-1": 279, "symmetry": "B1u (∥ c)", "relative_intensity": 0, "raman_active": false, "kinetic_energy": "O 49%, Na 43%"}, {"frequency_cm-1": 279, "symmetry": "B2g", "relative_intensity": null, "raman_active": true, "kinetic_energy": "O 49%, Na 44%"}, {"frequency_cm-1": 290, "symmetry": "B1g", "relative_intensity": null, "raman_active": true, "kinetic_energy": "O 42%, Na 38%"}, {"frequency_cm-1": 293, "symmetry": "B2u (∥ b)", "relative_intensity": 0, "raman_active": false, "kinetic_energy": "O 43%, Na 37%"}, {"frequency_cm-1": 305, "symmetry": "B2u (∥ b)", "relative_intensity": 0, "raman_active": false, "kinetic_energy": "N 42%, C 37%, H 21%", "motion": "bends C₂H₃N₄ groups"}, {"frequency_cm-1": 307, "symmetry": "B1g", "relative_intensity": null, "raman_active": true, "kinetic_energy": "C 37%, N 34%, H 22%", "motion": "bends C₂H₃N₄ groups"}, {"frequency_cm-1": 308, "symmetry": "B3g", "relative_intensity": null, "raman_active": true, "kinetic_energy": "N 40%, C 38%, H 21%", "motion": "bends C₂H₃N₄ groups"}, {"frequency_cm-1": 312, "symmetry": "Au", "relative_intensity": null, "raman_active": false, "kinetic_energy": "N 41%, C 35%, H 20%", "motion": "bends C₂H₃N₄ groups"}, {"frequency_cm-1": 380, "symmetry": "B1u (∥ c)", "relative_intensity": 0, "raman_active": false, "kinetic_energy": "N 38%, C 34%, H 28%", "motion": "bends C₂H₃N₄ groups"}, {"frequency_cm-1": 384, "symmetry": "B3u (∥ a)", "relative_intensity": 0, "raman_active": false, "kinetic_energy": "N 38%, C 33%, H 27%", "motion": "bends C₂H₃N₄ groups"}, {"frequency_cm-1": 385, "symmetry": "Ag", "relative_intensity": null, "raman_active": true, "kinetic_energy": "N 40%, C 34%, H 26%", "motion": "bends C₂H₃N₄ groups"}, {"frequency_cm-1": 385, "symmetry": "B2g", "relative_intensity": null, "raman_active": true, "kinetic_energy": "N 40%, C 34%, H 26%", "motion": "bends C₂H₃N₄ groups"}, {"frequency_cm-1": 569, "symmetry": "B1g", "relative_intensity": null, "raman_active": true, "kinetic_energy": "H 98%", "motion": "turns H₂O groups"}, {"frequency_cm-1": 570, "symmetry": "B2u (∥ b)", "relative_intensity": 0, "raman_active": false, "kinetic_energy": "H 98%", "motion": "turns H₂O groups"}, {"frequency_cm-1": 587, "symmetry": "B3g", "relative_intensity": null, "raman_active": true, "kinetic_energy": "H 98%", "motion": "turns H₂O groups"}, {"frequency_cm-1": 587, "symmetry": "Au", "relative_intensity": null, "raman_active": false, "kinetic_energy": "H 97%", "motion": "turns H₂O groups"}, {"frequency_cm-1": 637, "symmetry": "Ag", "relative_intensity": null, "raman_active": true, "kinetic_energy": "H 97%", "motion": "turns H₂O groups"}, {"frequency_cm-1": 638, "symmetry": "B3u (∥ a)", "relative_intensity": 5, "raman_active": false, "kinetic_energy": "H 97%", "motion": "turns H₂O groups"}, {"frequency_cm-1": 646, "symmetry": "B2u (∥ b)", "relative_intensity": 0, "raman_active": false, "kinetic_energy": "H 95%", "motion": "turns H₂O groups"}, {"frequency_cm-1": 651, "symmetry": "B1g", "relative_intensity": null, "raman_active": true, "kinetic_energy": "H 96%", "motion": "turns H₂O groups"}, {"frequency_cm-1": 660, "symmetry": "Au", "relative_intensity": null, "raman_active": false, "kinetic_energy": "H 97%", "motion": "turns H₂O groups"}, {"frequency_cm-1": 661, "symmetry": "B1u (∥ c)", "relative_intensity": 16, "raman_active": false, "kinetic_energy": "H 95%", "motion": "turns H₂O groups"}, {"frequency_cm-1": 667, "symmetry": "B3g", "relative_intensity": null, "raman_active": true, "kinetic_energy": "H 98%", "motion": "turns H₂O groups"}, {"frequency_cm-1": 684, "symmetry": "B2g", "relative_intensity": null, "raman_active": true, "kinetic_energy": "H 93%", "motion": "turns H₂O groups"}, {"frequency_cm-1": 694, "symmetry": "B3u (∥ a)", "relative_intensity": 24, "raman_active": false, "kinetic_energy": "H 94%", "motion": "turns H₂O groups"}, {"frequency_cm-1": 695, "symmetry": "B1u (∥ c)", "relative_intensity": 1, "raman_active": false, "kinetic_energy": "H 97%", "motion": "turns H₂O groups"}, {"frequency_cm-1": 700, "symmetry": "Ag", "relative_intensity": null, "raman_active": true, "kinetic_energy": "H 93%", "motion": "turns H₂O groups"}, {"frequency_cm-1": 705, "symmetry": "B2g", "relative_intensity": null, "raman_active": true, "kinetic_energy": "H 97%", "motion": "turns H₂O groups"}, {"frequency_cm-1": 711, "symmetry": "B3u (∥ a)", "relative_intensity": 2, "raman_active": false, "kinetic_energy": "C 55%, N 28%, H 17%", "motion": "bends C₂H₃N₄ groups"}, {"frequency_cm-1": 711, "symmetry": "B1u (∥ c)", "relative_intensity": 0, "raman_active": false, "kinetic_energy": "C 56%, N 28%, H 17%", "motion": "bends C₂H₃N₄ groups"}, {"frequency_cm-1": 714, "symmetry": "Ag", "relative_intensity": null, "raman_active": true, "kinetic_energy": "C 55%, N 26%, H 19%", "motion": "bends C₂H₃N₄ groups"}, {"frequency_cm-1": 714, "symmetry": "B2u (∥ b)", "relative_intensity": 0, "raman_active": false, "kinetic_energy": "H 50%, N 34%, C 16%", "motion": "bends C₂H₃N₄ groups"}, {"frequency_cm-1": 715, "symmetry": "B2g", "relative_intensity": null, "raman_active": true, "kinetic_energy": "C 54%, N 26%, H 20%", "motion": "bends C₂H₃N₄ groups"}, {"frequency_cm-1": 725, "symmetry": "Au", "relative_intensity": null, "raman_active": false, "kinetic_energy": "N 42%, H 37%, C 20%", "motion": "bends C₂H₃N₄ groups"}, {"frequency_cm-1": 729, "symmetry": "B1g", "relative_intensity": null, "raman_active": true, "kinetic_energy": "H 42%, N 41%, C 17%", "motion": "bends C₂H₃N₄ groups"}, {"frequency_cm-1": 732, "symmetry": "B3g", "relative_intensity": null, "raman_active": true, "kinetic_energy": "N 48%, H 29%, C 22%", "motion": "bends C₂H₃N₄ groups"}, {"frequency_cm-1": 735, "symmetry": "B1g", "relative_intensity": null, "raman_active": true, "kinetic_energy": "H 52%, N 30%, C 18%"}, {"frequency_cm-1": 736, "symmetry": "B3g", "relative_intensity": null, "raman_active": true, "kinetic_energy": "H 60%, N 25%", "motion": "turns H₂O groups"}, {"frequency_cm-1": 736, "symmetry": "Au", "relative_intensity": null, "raman_active": false, "kinetic_energy": "H 50%, N 33%"}, {"frequency_cm-1": 740, "symmetry": "B2u (∥ b)", "relative_intensity": 0, "raman_active": false, "kinetic_energy": "N 43%, H 37%, C 20%", "motion": "bends C₂H₃N₄ groups"}, {"frequency_cm-1": 761, "symmetry": "B1g", "relative_intensity": null, "raman_active": true, "kinetic_energy": "N 81%, H 19%", "motion": "bends C₂H₃N₄ groups"}, {"frequency_cm-1": 762, "symmetry": "B3g", "relative_intensity": null, "raman_active": true, "kinetic_energy": "N 79%, H 20%", "motion": "bends C₂H₃N₄ groups"}, {"frequency_cm-1": 763, "symmetry": "Au", "relative_intensity": null, "raman_active": false, "kinetic_energy": "N 75%, H 24%", "motion": "bends C₂H₃N₄ groups"}, {"frequency_cm-1": 763, "symmetry": "B2u (∥ b)", "relative_intensity": 0, "raman_active": false, "kinetic_energy": "N 73%, H 27%", "motion": "bends C₂H₃N₄ groups"}, {"frequency_cm-1": 764, "symmetry": "B3u (∥ a)", "relative_intensity": 0, "raman_active": false, "kinetic_energy": "H 96%", "motion": "turns H₂O groups"}, {"frequency_cm-1": 771, "symmetry": "Ag", "relative_intensity": null, "raman_active": true, "kinetic_energy": "H 96%", "motion": "turns H₂O groups"}, {"frequency_cm-1": 810, "symmetry": "B1u (∥ c)", "relative_intensity": 3, "raman_active": false, "kinetic_energy": "H 93%", "motion": "turns H₂O groups"}, {"frequency_cm-1": 818, "symmetry": "B2g", "relative_intensity": null, "raman_active": true, "kinetic_energy": "H 92%", "motion": "turns H₂O groups"}, {"frequency_cm-1": 1007, "symmetry": "B1u (∥ c)", "relative_intensity": 0, "raman_active": false, "kinetic_energy": "H 63%, C 22%", "motion": "bends C₂H₃N₄ groups"}, {"frequency_cm-1": 1010, "symmetry": "B3u (∥ a)", "relative_intensity": 0, "raman_active": false, "kinetic_energy": "H 63%, C 22%", "motion": "bends C₂H₃N₄ groups"}, {"frequency_cm-1": 1018, "symmetry": "B2g", "relative_intensity": null, "raman_active": true, "kinetic_energy": "H 61%, C 22%, N 18%", "motion": "bends C₂H₃N₄ groups"}, {"frequency_cm-1": 1019, "symmetry": "Ag", "relative_intensity": null, "raman_active": true, "kinetic_energy": "H 61%, C 22%, N 17%", "motion": "bends C₂H₃N₄ groups"}, {"frequency_cm-1": 1047, "symmetry": "B2u (∥ b)", "relative_intensity": 0, "raman_active": false, "kinetic_energy": "H 60%, C 39%", "motion": "bends C₂H₃N₄ groups"}, {"frequency_cm-1": 1047, "symmetry": "Au", "relative_intensity": null, "raman_active": false, "kinetic_energy": "H 60%, C 38%", "motion": "bends C₂H₃N₄ groups"}, {"frequency_cm-1": 1050, "symmetry": "B1g", "relative_intensity": null, "raman_active": true, "kinetic_energy": "H 59%, C 39%", "motion": "bends C₂H₃N₄ groups"}, {"frequency_cm-1": 1050, "symmetry": "B3g", "relative_intensity": null, "raman_active": true, "kinetic_energy": "H 59%, C 39%", "motion": "bends C₂H₃N₄ groups"}, {"frequency_cm-1": 1060, "symmetry": "B1u (∥ c)", "relative_intensity": 0, "raman_active": false, "kinetic_energy": "N 91%"}, {"frequency_cm-1": 1061, "symmetry": "B3u (∥ a)", "relative_intensity": 0, "raman_active": false, "kinetic_energy": "N 91%"}, {"frequency_cm-1": 1062, "symmetry": "Ag", "relative_intensity": null, "raman_active": true, "kinetic_energy": "N 89%"}, {"frequency_cm-1": 1063, "symmetry": "B2g", "relative_intensity": null, "raman_active": true, "kinetic_energy": "N 89%"}, {"frequency_cm-1": 1095, "symmetry": "B3u (∥ a)", "relative_intensity": 0, "raman_active": false, "kinetic_energy": "N 95%"}, {"frequency_cm-1": 1095, "symmetry": "Ag", "relative_intensity": null, "raman_active": true, "kinetic_energy": "N 94%"}, {"frequency_cm-1": 1096, "symmetry": "B2g", "relative_intensity": null, "raman_active": true, "kinetic_energy": "N 94%"}, {"frequency_cm-1": 1096, "symmetry": "B1u (∥ c)", "relative_intensity": 0, "raman_active": false, "kinetic_energy": "N 94%"}, {"frequency_cm-1": 1127, "symmetry": "B3u (∥ a)", "relative_intensity": 1, "raman_active": false, "kinetic_energy": "N 95%", "motion": "stretches N–N antisymmetrically"}, {"frequency_cm-1": 1128, "symmetry": "B1u (∥ c)", "relative_intensity": 0, "raman_active": false, "kinetic_energy": "N 95%", "motion": "stretches N–N antisymmetrically"}, {"frequency_cm-1": 1135, "symmetry": "Ag", "relative_intensity": null, "raman_active": true, "kinetic_energy": "N 96%", "motion": "stretches N–N antisymmetrically"}, {"frequency_cm-1": 1136, "symmetry": "B2g", "relative_intensity": null, "raman_active": true, "kinetic_energy": "N 97%", "motion": "stretches N–N antisymmetrically"}, {"frequency_cm-1": 1153, "symmetry": "Ag", "relative_intensity": null, "raman_active": true, "kinetic_energy": "N 99%", "motion": "stretches N–N"}, {"frequency_cm-1": 1155, "symmetry": "B2g", "relative_intensity": null, "raman_active": true, "kinetic_energy": "N 98%", "motion": "stretches N–N"}, {"frequency_cm-1": 1155, "symmetry": "B1u (∥ c)", "relative_intensity": 1, "raman_active": false, "kinetic_energy": "N 99%"}, {"frequency_cm-1": 1157, "symmetry": "B3u (∥ a)", "relative_intensity": 0, "raman_active": false, "kinetic_energy": "N 99%"}, {"frequency_cm-1": 1234, "symmetry": "Ag", "relative_intensity": null, "raman_active": true, "kinetic_energy": "N 97%", "motion": "stretches N–N"}, {"frequency_cm-1": 1235, "symmetry": "B2g", "relative_intensity": null, "raman_active": true, "kinetic_energy": "N 97%", "motion": "stretches N–N"}, {"frequency_cm-1": 1237, "symmetry": "B1u (∥ c)", "relative_intensity": 0, "raman_active": false, "kinetic_energy": "N 97%", "motion": "stretches N–N"}, {"frequency_cm-1": 1237, "symmetry": "B3u (∥ a)", "relative_intensity": 0, "raman_active": false, "kinetic_energy": "N 97%", "motion": "stretches N–N"}, {"frequency_cm-1": 1379, "symmetry": "B2g", "relative_intensity": null, "raman_active": true, "kinetic_energy": "H 75%, C 20%", "motion": "bends C₂H₃N₄ groups"}, {"frequency_cm-1": 1380, "symmetry": "Ag", "relative_intensity": null, "raman_active": true, "kinetic_energy": "H 74%, C 20%", "motion": "bends C₂H₃N₄ groups"}, {"frequency_cm-1": 1396, "symmetry": "B1u (∥ c)", "relative_intensity": 2, "raman_active": false, "kinetic_energy": "H 43%, C 37%, N 20%"}, {"frequency_cm-1": 1396, "symmetry": "B3u (∥ a)", "relative_intensity": 0, "raman_active": false, "kinetic_energy": "H 60%, C 28%", "motion": "bends C₂H₃N₄ groups"}, {"frequency_cm-1": 1399, "symmetry": "Ag", "relative_intensity": null, "raman_active": true, "kinetic_energy": "C 44%, H 32%, N 23%", "motion": "stretches C–N antisymmetrically"}, {"frequency_cm-1": 1400, "symmetry": "B2g", "relative_intensity": null, "raman_active": true, "kinetic_energy": "C 45%, H 32%, N 23%", "motion": "stretches C–N antisymmetrically"}, {"frequency_cm-1": 1402, "symmetry": "B1u (∥ c)", "relative_intensity": 2, "raman_active": false, "kinetic_energy": "H 64%, C 26%", "motion": "bends C₂H₃N₄ groups"}, {"frequency_cm-1": 1403, "symmetry": "B3u (∥ a)", "relative_intensity": 0, "raman_active": false, "kinetic_energy": "H 46%, C 35%, N 19%"}, {"frequency_cm-1": 1453, "symmetry": "B1g", "relative_intensity": null, "raman_active": true, "kinetic_energy": "H 97%", "motion": "bends C₂H₃N₄ groups"}, {"frequency_cm-1": 1453, "symmetry": "B3g", "relative_intensity": null, "raman_active": true, "kinetic_energy": "H 97%", "motion": "bends C₂H₃N₄ groups"}, {"frequency_cm-1": 1457, "symmetry": "Au", "relative_intensity": null, "raman_active": false, "kinetic_energy": "H 96%", "motion": "bends C₂H₃N₄ groups"}, {"frequency_cm-1": 1459, "symmetry": "B2u (∥ b)", "relative_intensity": 0, "raman_active": false, "kinetic_energy": "H 96%", "motion": "bends C₂H₃N₄ groups"}, {"frequency_cm-1": 1477, "symmetry": "B2g", "relative_intensity": null, "raman_active": true, "kinetic_energy": "H 67%, C 25%", "motion": "bends C₂H₃N₄ groups"}, {"frequency_cm-1": 1478, "symmetry": "Ag", "relative_intensity": null, "raman_active": true, "kinetic_energy": "H 66%, C 25%", "motion": "bends C₂H₃N₄ groups"}, {"frequency_cm-1": 1483, "symmetry": "B3u (∥ a)", "relative_intensity": 1, "raman_active": false, "kinetic_energy": "H 64%, C 28%", "motion": "bends C₂H₃N₄ groups"}, {"frequency_cm-1": 1486, "symmetry": "B1u (∥ c)", "relative_intensity": 0, "raman_active": false, "kinetic_energy": "H 62%, C 30%", "motion": "bends C₂H₃N₄ groups"}, {"frequency_cm-1": 1508, "symmetry": "B3u (∥ a)", "relative_intensity": 3, "raman_active": false, "kinetic_energy": "C 74%", "motion": "stretches C–N symmetrically"}, {"frequency_cm-1": 1508, "symmetry": "B1u (∥ c)", "relative_intensity": 0, "raman_active": false, "kinetic_energy": "C 72%, H 15%", "motion": "stretches C–N symmetrically"}, {"frequency_cm-1": 1511, "symmetry": "Ag", "relative_intensity": null, "raman_active": true, "kinetic_energy": "C 77%", "motion": "stretches C–N symmetrically"}, {"frequency_cm-1": 1513, "symmetry": "B2g", "relative_intensity": null, "raman_active": true, "kinetic_energy": "C 77%", "motion": "stretches C–N symmetrically"}, {"frequency_cm-1": 1631, "symmetry": "Au", "relative_intensity": null, "raman_active": false, "kinetic_energy": "H 93%", "motion": "bends H₂O groups"}, {"frequency_cm-1": 1632, "symmetry": "B3g", "relative_intensity": null, "raman_active": true, "kinetic_energy": "H 93%", "motion": "bends H₂O groups"}, {"frequency_cm-1": 1638, "symmetry": "B2u (∥ b)", "relative_intensity": 12, "raman_active": false, "kinetic_energy": "H 93%", "motion": "bends H₂O groups"}, {"frequency_cm-1": 1639, "symmetry": "B1g", "relative_intensity": null, "raman_active": true, "kinetic_energy": "H 93%", "motion": "bends H₂O groups"}, {"frequency_cm-1": 1700, "symmetry": "B1u (∥ c)", "relative_intensity": 0, "raman_active": false, "kinetic_energy": "H 94%", "motion": "bends H₂O groups"}, {"frequency_cm-1": 1700, "symmetry": "B2g", "relative_intensity": null, "raman_active": true, "kinetic_energy": "H 94%", "motion": "bends H₂O groups"}, {"frequency_cm-1": 1710, "symmetry": "Ag", "relative_intensity": null, "raman_active": true, "kinetic_energy": "H 94%", "motion": "bends H₂O groups"}, {"frequency_cm-1": 1714, "symmetry": "B3u (∥ a)", "relative_intensity": 0, "raman_active": false, "kinetic_energy": "H 94%", "motion": "bends H₂O groups"}, {"frequency_cm-1": 3055, "symmetry": "Ag", "relative_intensity": null, "raman_active": true, "kinetic_energy": "H 97%", "motion": "stretches C–H symmetrically"}, {"frequency_cm-1": 3056, "symmetry": "B2g", "relative_intensity": null, "raman_active": true, "kinetic_energy": "H 97%", "motion": "stretches C–H symmetrically"}, {"frequency_cm-1": 3056, "symmetry": "B1u (∥ c)", "relative_intensity": 0, "raman_active": false, "kinetic_energy": "H 97%", "motion": "stretches C–H symmetrically"}, {"frequency_cm-1": 3056, "symmetry": "B3u (∥ a)", "relative_intensity": 0, "raman_active": false, "kinetic_energy": "H 97%", "motion": "stretches C–H symmetrically"}, {"frequency_cm-1": 3125, "symmetry": "Au", "relative_intensity": null, "raman_active": false, "kinetic_energy": "H 91%", "motion": "stretches C–H antisymmetrically"}, {"frequency_cm-1": 3125, "symmetry": "B2u (∥ b)", "relative_intensity": 0, "raman_active": false, "kinetic_energy": "H 91%", "motion": "stretches C–H antisymmetrically"}, {"frequency_cm-1": 3125, "symmetry": "B3g", "relative_intensity": null, "raman_active": true, "kinetic_energy": "H 91%", "motion": "stretches C–H antisymmetrically"}, {"frequency_cm-1": 3125, "symmetry": "B1g", "relative_intensity": null, "raman_active": true, "kinetic_energy": "H 91%", "motion": "stretches C–H antisymmetrically"}, {"frequency_cm-1": 3144, "symmetry": "B1u (∥ c)", "relative_intensity": 0, "raman_active": false, "kinetic_energy": "H 91%", "motion": "stretches C–H antisymmetrically"}, {"frequency_cm-1": 3144, "symmetry": "B3u (∥ a)", "relative_intensity": 0, "raman_active": false, "kinetic_energy": "H 91%", "motion": "stretches C–H antisymmetrically"}, {"frequency_cm-1": 3145, "symmetry": "Ag", "relative_intensity": null, "raman_active": true, "kinetic_energy": "H 91%", "motion": "stretches C–H antisymmetrically"}, {"frequency_cm-1": 3145, "symmetry": "B2g", "relative_intensity": null, "raman_active": true, "kinetic_energy": "H 91%", "motion": "stretches C–H antisymmetrically"}, {"frequency_cm-1": 3401, "symmetry": "B3g", "relative_intensity": null, "raman_active": true, "kinetic_energy": "H 95%", "motion": "stretches O–H"}, {"frequency_cm-1": 3401, "symmetry": "Au", "relative_intensity": null, "raman_active": false, "kinetic_energy": "H 95%", "motion": "stretches O–H"}, {"frequency_cm-1": 3407, "symmetry": "B1g", "relative_intensity": null, "raman_active": true, "kinetic_energy": "H 94%", "motion": "stretches O–H"}, {"frequency_cm-1": 3407, "symmetry": "B2u (∥ b)", "relative_intensity": 33, "raman_active": false, "kinetic_energy": "H 94%", "motion": "stretches O–H"}, {"frequency_cm-1": 3445, "symmetry": "B1u (∥ c)", "relative_intensity": 37, "raman_active": false, "kinetic_energy": "H 95%", "motion": "stretches O–H"}, {"frequency_cm-1": 3448, "symmetry": "Ag", "relative_intensity": null, "raman_active": true, "kinetic_energy": "H 94%", "motion": "stretches O–H"}, {"frequency_cm-1": 3454, "symmetry": "B2g", "relative_intensity": null, "raman_active": true, "kinetic_energy": "H 96%", "motion": "stretches O–H symmetrically"}, {"frequency_cm-1": 3456, "symmetry": "B3u (∥ a)", "relative_intensity": 13, "raman_active": false, "kinetic_energy": "H 94%", "motion": "stretches O–H"}, {"frequency_cm-1": 3494, "symmetry": "B3g", "relative_intensity": null, "raman_active": true, "kinetic_energy": "H 94%", "motion": "stretches O–H"}, {"frequency_cm-1": 3494, "symmetry": "Au", "relative_intensity": null, "raman_active": false, "kinetic_energy": "H 94%", "motion": "stretches O–H"}, {"frequency_cm-1": 3498, "symmetry": "B1g", "relative_intensity": null, "raman_active": true, "kinetic_energy": "H 94%", "motion": "stretches O–H"}, {"frequency_cm-1": 3499, "symmetry": "B2u (∥ b)", "relative_intensity": 16, "raman_active": false, "kinetic_energy": "H 94%", "motion": "stretches O–H"}, {"frequency_cm-1": 3533, "symmetry": "Ag", "relative_intensity": null, "raman_active": true, "kinetic_energy": "H 94%", "motion": "stretches O–H"}, {"frequency_cm-1": 3541, "symmetry": "B3u (∥ a)", "relative_intensity": 32, "raman_active": false, "kinetic_energy": "H 94%", "motion": "stretches O–H"}, {"frequency_cm-1": 3547, "symmetry": "B1u (∥ c)", "relative_intensity": 100, "raman_active": false, "kinetic_energy": "H 93%", "motion": "stretches O–H antisymmetrically"}, {"frequency_cm-1": 3577, "symmetry": "B2g", "relative_intensity": null, "raman_active": true, "kinetic_energy": "H 93%", "motion": "stretches O–H antisymmetrically"}]}}, "structure": {"cell": {"a": 6.833, "b": 6.748, "c": 12.01}, "sites": [["Na", "4c", 0.1331, 0.25, 0.2241], ["C", "4c", 0.1182, 0.25, 0.518], ["C", "4c", 0.3339, 0.25, 0.5282], ["O", "8d", 0.1263, 0.5098, 0.7796], ["N", "4c", 0.0169, 0.25, 0.4228], ["N", "4c", 0.3163, 0.25, 0.938], ["N", "4c", 0.3284, 0.25, 0.0469], ["N", "4c", 0.4974, 0.25, 0.8946], ["H", "4c", 0.3751, 0.25, 0.6157], ["H", "8d", 0.0777, 0.0789, 0.7212], ["H", "8d", 0.1028, 0.6197, -0.0115], ["H", "8d", 0.1755, 0.0778, 0.8379]], "relaxed_in": "r²SCAN+rVV10", "starting_structure": "a measured one from the Crystallography Open Database"}, "ground_state": {"method": "r²SCAN+rVV10", "program": "dft", "energy_above_hull_meV_per_atom": 155, "magnetic_order": "none"}, "notes_on_the_results": {"notes": ["No line or strength counts as a value, since the structure is unstable.", "The Born charges, as means over directions and each element's atoms, are 1.14 for Na, 0.20 for C, −1.10 for O, −0.45 for N and 0.35 for H. A line's dipole needn't follow from the mean Born charges, since their principal values run from −0.19 to 0.81 for C, from −1.55 to −0.85 for O, from −1.05 to 0.25 for N and from −0.07 to 1.13 for H.", "An imaginary frequency means that in r²SCAN+rVV10 the crystal would distort along that vibration. Moving the atoms along the vibration at 100i cm⁻¹ would lower the space group to P2_12_12_1.", "The remaining notes are on the crystal's structure and ground state.", "Its volume ends 7% smaller than in the measured structure from which it began. The calculation leaves out thermal and zero-point expansion."]}, "run_times": {"this_property": ["r²SCAN+rVV10 finite-difference Γ-point phonons with their ground state (64 atoms, 18 k-points): 9.8 min on 16 vCPUs (Intel Xeon).", "r²SCAN DFPT permittivity and Born charges with their ground state (64 atoms, 18 k-points, further k-points of its own for the field's response): 24 s on 16 vCPUs (Intel Xeon).", "Together these used 2.7 vCPU-hours."]}}